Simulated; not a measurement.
{"formula": "Zn3Fe9(PO4)8", "space_group": "P-1", "property": "magnetic ground state among collinear orders", "method": {"name": "r²SCAN+U (U = 2.5 eV on Fe)", "program": "dft", "known_error": "On oxides and halides with a U in our tests, it told rightly whether a magnet has a net moment or is an antiferromagnet in 158 of 184, missed measured ordered moments by 0.3 μB on average, and gave an order to 10 of 11 that really have none. Its competing phases and elements may have used any of our builds. Put on one zero, their energies agreed within 0.13 meV per atom in nine of ten, but about one magnetic run in fifty ended in another state."}, "notes": ["The moments are spins alone, and a site's is that within a sphere whose radius is about 0.4 of its atom's shortest bond.", "A label such as Fe1 counts that element's sites, in the structure's order.", "In our tests on oxides, the gap in r²SCAN with a U missed measured ones by 0.5 eV on average, and was about as often too wide as too narrow."], "caution": "Some of these results are doubtful; see the notes after them.", "values": {"magnetic_order": "ferrimagnetic", "kind_of_order_is_decided_in_this_method": false, "net_moment_μB_per_formula_unit": 4.0, "magnetisation_T": 0.078, "site_moments_μB": {"Fe1": 3.48, "Fe2": [3.44, -3.44], "Fe3": [3.45, -3.45], "Fe4": [3.44, -3.44], "Fe5": [3.45, -3.45], "O4": 0.02, "O5": [0.05, 0.01], "O12": [0.05, 0.01]}, "list_of_orders": [{"order": "the ground state's order (spins opposed in half of the Fe1–Fe3 pairs at 3.38 Å)", "energy_meV_per_magnetic_atom": -11.3}, {"order": "spins opposed in none of the Fe1–Fe3 pairs at 3.38 Å, all of the Fe1–Fe2 pairs at 3.58 Å and all of the Fe4–Fe4 pairs at 5.39 Å", "energy_meV_per_magnetic_atom": -10.6}, {"order": "spins opposed in all of the Fe1–Fe3 pairs at 3.38 Å", "energy_meV_per_magnetic_atom": -9.8}, {"order": "parallel spins", "energy_meV_per_magnetic_atom": 0}]}, "structure": {"cell": {"a": 6.041, "b": 9.523, "c": 10.443, "alpha": 89.88, "beta": 89.14, "gamma": 89.81}, "sites": [["Zn", "1a", 0, 0, 0], ["Zn", "2i", -0.0006, 0.7499, 0.5003], ["Fe", "1c", 0, 0.5, 0], ["Fe", "2i", 0.2616, 0.2599, 0.7818], ["Fe", "2i", 0.265, 0.491, 0.2822], ["Fe", "2i", 0.2648, 0.9895, 0.283], ["Fe", "2i", 0.2654, 0.7607, 0.7817], ["P", "2i", 0.2372, 0.0352, 0.5987], ["P", "2i", 0.2367, 0.2134, 0.0994], ["P", "2i", 0.2372, 0.5353, 0.599], ["P", "2i", 0.2412, 0.7172, 0.0998], ["O", "2i", 0.0265, 0.6094, 0.6607], ["O", "2i", 0.0267, 0.1097, 0.6599], ["O", "2i", 0.0269, 0.1397, 0.1615], ["O", "2i", 0.0325, 0.6436, 0.1629], ["O", "2i", 0.2189, 0.3739, 0.1024], ["O", "2i", 0.2235, 0.8774, 0.1033], ["O", "2i", 0.2209, 0.3751, 0.6021], ["O", "2i", 0.2207, 0.8749, 0.602], ["O", "2i", 0.2463, 0.0949, 0.4616], ["O", "2i", 0.2458, 0.595, 0.4619], ["O", "2i", 0.2443, 0.1548, 0.9622], ["O", "2i", 0.2484, 0.6594, 0.9626], ["O", "2i", 0.4278, 0.5891, 0.6814], ["O", "2i", 0.4273, 0.0889, 0.6813], ["O", "2i", 0.428, 0.1601, 0.1817], ["O", "2i", 0.4326, 0.6615, 0.1811]], "relaxed_in": "r²SCAN+U (U = 2.5 eV on Fe)", "starting_structure": "a calculated one from the Materials Project"}, "ground_state": {"method": "r²SCAN+U", "program": "dft", "energy_above_hull_meV_per_atom": 6}, "notes_on_the_results": {"notes": ["By their coarse meshes of k-points, the list's energies can be several meV off.", "The magnetic order is undecided, since most of the net moment is that of Fe spins, alone or in chains or layers, on which the other spins' couplings largely cancel, and no order was obtained that differs only in that these alternate. The values are for the one that ends lowest. Spins are opposed in half of the Fe1–Fe3 pairs at 3.38 Å and in half of the Fe1–Fe2 pairs at 3.58 Å.", "This is the lowest state found from 57 collinear starts. The list's distances and energies, per Fe, are from rougher runs with fewer k-points, on the structure relaxed from parallel spins. With the full k-points, and relaxed only where that promised a gain, this state lies 11.3 meV per Fe below parallel spins. Relaxing this order promised next to no gain, so its structure is the one to which the parallel start relaxed. The list leaves out further states, from −9.5 up.", "The electrons with a U may settle in several states, and this is the lowest that a search found in this cell."]}}